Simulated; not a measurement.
{"material": "amorphous SiO₂/largely crystalline HfO₂ with an oxide layer of 50% Mg and 50% Sr, at 10.9×10¹⁴ cations/cm²", "family": "thinner and thicker dipole layers between amorphous silica and largely crystalline hafnia", "design": {"dopant": "Mg", "codopant": "Sr", "share": 50, "cations": 12}, "added_cations_1e14_per_cm2": {"Mg": 5.44, "Sr": 5.44}, "method": "Learned potentials made this structure. NEP89 quenched the two films, and PET-MAD relaxed them, and then, with every mass set to 25 u, melted the middle of the stack at 5000 K, held it at 3200 K for 4.5 ps, cooled it to 1400 K in 9 ps and then to 100 K, and relaxed it. r²SCAN at 500 eV (PAW, Γ point, dipole correction) then relaxed it for up to 12 steps, towards 0.12 eV/Å. Atoms tagged 0 stayed where the potentials put them, and those tagged 2 moved as one body. The undoped stacks' and crystalline oxides' values were calculated beforehand in the DFT code, with the same PAW files. A threshold shift is the vacuum step of a blank, which is the same stack with a layer of HfO₂, less this stack's. The blank's layer has as many cations as this one. What HSE06 adds to the blank is taken from a blank with eight. No cell was tested for whether bonds still join the silica to the hafnia.", "check_against_measurements": "At this dose the method failed its check. With La, Al and Y, mean shifts from the blank were 0.37 V off, where predicting no shift gives 0.29, though the three came out in the measured order. From the stack with no layer, which wasn't the check's zero, they were 0.20 V off. The measured values were interpolated or scaled from other doses, and the other elements and quantities are unchecked at this one. Measured with Mg alone, in other stacks: −0.2 V (Ritzenthaler et al., ICICDT 2015) and −0.5 V (Sato et al., VLSI Symposium 2008), both at unknown doses. Measured with Sr alone, in other stacks: the most negative of five caps of unknown dose (Kirsch et al., Applied Physics Letters, 2008), whose shifts were 0.25 to 0.6 V in size (Sivasubramani et al., VLSI Symposium 2007).", "limits": "There is no silicon channel, gate metal or fixed charge, and the layer was put at the interface by hand. The potentials have no explicit long-range electrostatics. PET-MAD's energies favour large dipoles more than r²SCAN's do, so it probably exaggerates differences between layers. The slab's free faces can set its gap. The melt's height is fixed by an assumed volume for each oxide, which the added thickness mostly repeats.", "note": "This is one small glass. Its step scatters from glass to glass by 0.6 to 1.2 V, depending on the layer, so only the mean of many is a prediction. A state's shares are as the DFT code divides it among the atoms, and another division would give other shares.", "zero_of_the_shifts": "The blank only adds HfO₂ to HfO₂, which should shift nothing, yet its vacuum step lies 0.41 ± 0.05 V from that of the stack with no layer, for an unknown cause. So the zero of these shifts is unsure by about that much, and those from the blank were mostly more negative than the measured ones.", "threshold_shift_of_all_cells_V": {"mean": -1.234, "standard_error": 0.091, "cells": 128, "mean_from_the_stack_with_no_layer": -0.824}, "r2SCAN": {"vacuum_step_hafnia_less_silica_eV": 0.349, "slab_gap_eV": 3.754, "highest_filled_state_shares": {"O": 0.95, "Si": 0.0, "Hf": 0.05, "Mg": 0.0, "Sr": 0.0}, "lowest_empty_state_shares": {"O": 0.69, "Si": 0.25, "Hf": 0.0, "Mg": 0.03, "Sr": 0.03}, "threshold_shift_V": -1.786, "largest_force_left_eV_per_angstrom": 0.091, "dopants": {"Mg": {"effective_coordination_number": 4.02, "oxygen_bond_angstrom": 1.998, "share_of_its_oxygens_on_Si": 0.45, "share_of_its_oxygens_on_Hf": 0.59}, "Sr": {"effective_coordination_number": 5.95, "oxygen_bond_angstrom": 2.578, "share_of_its_oxygens_on_Si": 0.47, "share_of_its_oxygens_on_Hf": 0.67}}, "Si_O_Si_bridges": 39, "oxygens_on_one_Si": 17, "O_O_bonds": 0}, "structure_from_the_learned_potentials": {"cell_angstrom": [10.5, 10.5, 30.0], "elements": "O O O O Si O Si O O O O O Si O O Si Si Si O Si Si O O O Si O Si O O Si O O O Si O O O O O Si Si O O Si O O O O O Si Si O O O O O O Si Si O Si O O O Si Si O O Si O O Si O Hf Hf O O O O O O O O O O O O Hf O O Hf Hf O O O Hf Hf O O Hf O Hf Hf O Hf Hf Hf Hf O O Hf O Hf O O O O O O O O O O Hf O O O O Hf Hf Hf Hf O O O O Hf O Hf O O Hf O O O O Mg Mg Mg O O O Mg O Sr Sr O Sr Sr O Sr O Mg O Sr O Mg O", "tags": "010011110010000101000110111100010010000011101100100010111111000110101101212112222211122112221222111211121121112222121111211121222112122222212111111111111111111111111111", "positions_angstrom": [[7.958, 3.794, 7.837], [6.387, 8.77, 10.164], [5.118, 6.359, 5.537], [9.864, 5.05, 6.286], [2.848, 9.751, 9.72], [0.704, 2.881, 9.955], [1.162, 1.668, 10.929], [6.192, 10.153, 12.468], [9.252, 0.925, 7.988], [0.346, 1.408, 5.856], [3.513, 0.406, 13.527], [6.62, 9.999, 7.851], [1.799, 3.466, 8.8], [5.679, 4.941, 7.626], [5.818, 0.955, 5.678], [1.285, 8.054, 11.585], [1.825, 1.175, 6.533], [7.043, 9.1, 11.664], [1.164, 7.209, 6.744], [4.845, 2.131, 6.229], [5.746, 4.946, 5.993], [6.366, 3.433, 9.882], [9.159, 0.181, 13.697], [1.703, 10.051, 6.539], [3.173, 1.96, 13.315], [2.271, 7.794, 14.642], [7.168, 6.212, 11.686], [9.502, 3.956, 14.465], [5.318, 7.782, 7.867], [0.31, 5.913, 7.318], [3.46, 8.271, 6.192], [1.902, 2.177, 12.271], [8.858, 8.914, 9.018], [5.643, 9.071, 8.8], [2.701, 8.777, 11.051], [2.117, 8.838, 8.617], [7.311, 4.863, 5.528], [4.976, 3.59, 5.477], [1.847, 2.175, 7.821], [2.095, 8.552, 7.019], [9.336, 7.44, 9.62], [0.58, 9.132, 12.596], [7.68, 0.699, 10.053], [9.296, 1.217, 6.359], [8.151, 6.678, 10.401], [3.162, 3.746, 9.587], [4.357, 10.012, 9.118], [9.771, 6.56, 8.343], [5.802, 5.462, 11.452], [6.4, 3.652, 8.31], [5.002, 7.804, 6.267], [8.697, 2.614, 5.783], [0.209, 7.681, 10.462], [8.28, 0.032, 5.81], [10.315, 0.836, 11.359], [8.658, 9.265, 11.618], [4.036, 6.108, 13.737], [8.339, 10.424, 8.889], [9.803, 10.142, 12.347], [1.836, 6.73, 12.301], [6.719, 10.214, 6.214], [3.318, 1.574, 5.955], [5.481, 2.404, 7.739], [0.104, 1.511, 15.386], [9.356, 0.475, 15.321], [8.514, 4.124, 6.341], [2.144, 0.627, 10.118], [6.064, 8.851, 5.589], [8.132, 4.063, 13.562], [8.214, 5.418, 12.648], [1.253, 4.799, 8.05], [2.48, 6.414, 13.778], [6.276, 2.466, 22.7], [3.826, 9.436, 20.337], [7.74, 2.464, 24.092], [7.415, 8.613, 17.719], [9.828, 6.577, 18.695], [1.022, 5.966, 22.703], [1.023, 9.471, 22.699], [1.025, 2.469, 22.709], [8.998, 9.479, 22.502], [3.787, 7.72, 24.458], [7.519, 4.238, 20.726], [4.917, 1.128, 16.117], [2.132, 1.314, 17.372], [6.593, 4.212, 24.522], [3.75, 9.48, 22.503], [8.902, 9.597, 20.446], [2.057, 2.598, 19.824], [3.785, 4.218, 24.469], [5.163, 7.714, 22.993], [7.745, 5.963, 24.091], [7.467, 2.947, 18.546], [1.348, 7.719, 24.511], [9.001, 2.467, 22.51], [5.157, 0.716, 22.992], [8.714, 2.525, 20.226], [2.082, 9.822, 19.415], [7.969, 0.958, 15.907], [10.407, 0.719, 22.994], [4.683, 0.671, 20.834], [3.604, 6.056, 20.428], [3.776, 2.44, 16.859], [6.598, 7.714, 24.518], [1.03, 7.8, 19.29], [6.221, 7.62, 19.027], [7.745, 9.468, 24.088], [6.108, 4.229, 19.254], [10.273, 0.723, 20.852], [0.856, 4.174, 16.959], [2.495, 5.966, 24.088], [6.272, 9.466, 22.703], [2.494, 2.468, 24.097], [9.033, 4.218, 24.465], [2.542, 7.751, 20.655], [1.341, 0.716, 24.521], [9.248, 6.712, 15.911], [4.739, 2.754, 18.611], [10.218, 7.698, 20.916], [4.921, 9.127, 18.687], [9.032, 0.716, 24.467], [10.091, 4.344, 20.672], [4.732, 4.276, 20.832], [8.792, 5.985, 20.357], [6.59, 0.716, 24.517], [5.032, 7.643, 20.84], [3.783, 0.719, 24.465], [1.344, 4.22, 24.523], [10.41, 7.719, 22.99], [1.08, 1.106, 19.1], [9.266, 8.123, 17.242], [10.409, 4.216, 22.997], [7.692, 7.877, 20.389], [9.0, 5.969, 22.506], [9.037, 7.72, 24.459], [3.752, 5.964, 22.506], [2.494, 9.471, 24.087], [3.75, 2.471, 22.511], [5.157, 4.213, 22.997], [10.06, 9.365, 18.819], [6.274, 5.962, 22.706], [0.798, 3.417, 15.2], [2.023, 5.738, 19.224], [4.291, 4.192, 16.081], [7.334, 5.815, 18.698], [6.771, 7.662, 12.407], [4.653, 3.987, 10.865], [0.578, 6.944, 15.472], [0.861, 4.085, 19.069], [6.887, 4.108, 14.61], [2.586, 2.518, 14.763], [10.067, 2.427, 18.753], [7.719, 2.432, 10.804], [1.533, 5.362, 14.573], [1.939, 10.136, 15.665], [6.508, 0.63, 17.922], [4.809, 6.024, 18.757], [3.054, 5.989, 16.955], [4.376, 8.672, 13.062], [7.771, 0.665, 20.087], [6.355, 1.412, 14.117], [4.396, 2.974, 12.862], [3.869, 2.432, 20.483], [7.934, 2.768, 12.622], [8.526, 4.52, 16.769], [9.94, 9.57, 15.929], [4.975, 4.466, 14.243], [1.174, 7.761, 17.227]]}, "structure_after_r2SCAN": {"cell_angstrom": [10.5, 10.5, 30.0], "elements": "O O O O Si O Si O O O O O Si O O Si Si Si O Si Si O O O Si O Si O O Si O O O Si O O O O O Si Si O O Si O O O O O Si Si O O O O O O Si Si O Si O O O Si Si O O Si O O Si O Hf Hf O O O O O O O O O O O O Hf O O Hf Hf O O O Hf Hf O O Hf O Hf Hf O Hf Hf Hf Hf O O Hf O Hf O O O O O O O O O O Hf O O O O Hf Hf Hf Hf O O O O Hf O Hf O O Hf O O O O Mg Mg Mg O O O Mg O Sr Sr O Sr Sr O Sr O Mg O Sr O Mg O", "tags": "010011110010000101000110111100010010000011101100100010111111000110101101212112222211122112221222111211121121112222121111211121222112122222212111111111111111111111111111", "positions_angstrom": [[7.958, 3.794, 7.837], [6.392, 8.795, 10.16], [5.118, 6.359, 5.537], [9.864, 5.05, 6.286], [2.846, 9.752, 9.723], [0.7, 2.896, 9.928], [1.15, 1.675, 10.893], [6.162, 10.234, 12.446], [9.252, 0.925, 7.988], [0.346, 1.408, 5.856], [3.499, 0.559, 13.604], [6.62, 9.999, 7.851], [1.799, 3.466, 8.8], [5.679, 4.941, 7.626], [5.818, 0.955, 5.678], [1.248, 8.1, 11.587], [1.825, 1.175, 6.533], [7.004, 9.15, 11.675], [1.164, 7.209, 6.744], [4.845, 2.131, 6.229], [5.746, 4.946, 5.993], [6.349, 3.445, 9.882], [9.162, 0.332, 13.632], [1.703, 10.051, 6.539], [3.114, 2.093, 13.319], [2.246, 7.986, 14.597], [7.147, 6.271, 11.692], [9.43, 4.088, 14.528], [5.318, 7.782, 7.867], [0.31, 5.913, 7.318], [3.46, 8.271, 6.192], [1.872, 2.193, 12.229], [8.858, 8.914, 9.018], [5.643, 9.071, 8.8], [2.683, 8.799, 11.062], [2.117, 8.838, 8.617], [7.311, 4.863, 5.528], [4.976, 3.59, 5.477], [1.847, 2.175, 7.821], [2.095, 8.552, 7.019], [9.334, 7.444, 9.622], [0.537, 9.19, 12.57], [7.661, 0.738, 10.032], [9.296, 1.217, 6.359], [8.146, 6.703, 10.404], [3.163, 3.756, 9.575], [4.357, 10.012, 9.118], [9.771, 6.56, 8.343], [5.794, 5.514, 11.415], [6.4, 3.652, 8.31], [5.002, 7.804, 6.267], [8.697, 2.614, 5.783], [0.208, 7.719, 10.434], [8.28, 0.032, 5.81], [10.288, 0.849, 11.27], [8.619, 9.316, 11.619], [3.964, 6.246, 13.69], [8.35, 10.43, 8.91], [9.774, 10.205, 12.314], [1.725, 6.771, 12.329], [6.719, 10.214, 6.214], [3.318, 1.574, 5.955], [5.481, 2.404, 7.739], [0.047, 1.655, 15.398], [9.323, 0.603, 15.262], [8.514, 4.124, 6.341], [2.136, 0.635, 10.083], [6.064, 8.851, 5.589], [8.077, 4.162, 13.599], [8.189, 5.504, 12.672], [1.253, 4.799, 8.05], [2.412, 6.549, 13.808], [6.101, 2.827, 22.674], [3.671, 9.799, 20.304], [7.566, 2.825, 24.067], [7.193, 8.842, 17.548], [9.686, 6.886, 18.662], [0.848, 6.327, 22.677], [0.848, 9.832, 22.674], [0.851, 2.83, 22.684], [8.824, 9.84, 22.476], [3.612, 8.081, 24.433], [7.354, 4.578, 20.704], [4.842, 1.398, 16.12], [2.01, 1.673, 17.352], [6.418, 4.573, 24.496], [3.575, 9.842, 22.477], [8.776, 9.932, 20.426], [1.9, 2.927, 19.842], [3.61, 4.579, 24.444], [4.988, 8.076, 22.967], [7.571, 6.324, 24.066], [7.31, 3.269, 18.528], [1.173, 8.08, 24.486], [8.826, 2.828, 22.484], [4.982, 1.078, 22.966], [8.545, 2.855, 20.217], [1.922, 10.168, 19.342], [7.921, 1.052, 15.848], [10.232, 1.08, 22.969], [4.522, 1.022, 20.807], [3.46, 6.418, 20.418], [3.697, 2.711, 16.852], [6.424, 8.075, 24.492], [0.89, 8.14, 19.254], [6.043, 7.954, 18.966], [7.571, 9.829, 24.063], [5.955, 4.568, 19.231], [10.132, 1.057, 20.808], [0.793, 4.396, 17.004], [2.32, 6.327, 24.063], [6.098, 9.827, 22.677], [2.319, 2.829, 24.071], [8.858, 4.579, 24.44], [2.391, 8.117, 20.612], [1.166, 1.077, 24.495], [9.159, 6.941, 15.897], [4.584, 3.093, 18.604], [10.058, 8.057, 20.875], [4.774, 9.498, 18.649], [8.858, 1.077, 24.441], [9.922, 4.7, 20.654], [4.579, 4.637, 20.802], [8.628, 6.328, 20.338], [6.415, 1.078, 24.492], [4.878, 8.006, 20.797], [3.608, 1.08, 24.44], [1.17, 4.581, 24.498], [10.236, 8.08, 22.964], [0.93, 1.469, 19.084], [9.067, 8.357, 17.224], [10.234, 4.577, 22.972], [7.538, 8.246, 20.295], [8.825, 6.33, 22.48], [8.862, 8.081, 24.433], [3.578, 6.325, 22.48], [2.319, 9.832, 24.061], [3.575, 2.832, 22.485], [4.983, 4.574, 22.971], [9.868, 9.658, 18.738], [6.099, 6.323, 22.681], [0.726, 3.588, 15.267], [1.859, 6.06, 19.261], [4.17, 4.449, 16.053], [7.183, 6.146, 18.672], [6.737, 7.716, 12.413], [4.631, 4.037, 10.875], [0.464, 7.323, 15.407], [0.716, 4.416, 19.116], [6.808, 4.223, 14.611], [2.501, 2.737, 14.709], [9.902, 2.772, 18.741], [7.665, 2.445, 10.853], [1.438, 5.576, 14.663], [1.922, 10.307, 15.838], [6.446, 0.912, 17.882], [4.642, 6.365, 18.716], [2.824, 6.159, 16.988], [4.328, 8.813, 13.164], [7.631, 0.992, 20.066], [6.265, 1.536, 14.116], [4.339, 3.089, 12.835], [3.72, 2.786, 20.473], [7.895, 2.864, 12.654], [8.477, 4.775, 16.813], [9.902, 9.679, 15.836], [4.901, 4.623, 14.24], [1.13, 8.047, 17.203]]}, "run_times": ["melt and quench of 2 cells with the learned potential PET-MAD, 64 runs (168 atoms): 3,238 to 5,884 s each on 4 vCPUs (AMD EPYC, Intel Xeon).", "r²SCAN relaxation, 128 runs (168 atoms): 125 to 979 s each on 16 vCPUs (AMD EPYC, Intel Xeon).", "HSE06 single point, 4 runs (168 atoms): 448 to 914 s each on 16 vCPUs (AMD EPYC, Intel Xeon)."]}